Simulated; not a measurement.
{"formula": "Ba3ZrRu2O9", "space_group": "P6_3/mmc", "property": "core-level shift in X-ray photoemission", "of": {"line": "Ru 3d", "reference": "ruthenium, in space group 194"}, "method": {"name": "r²SCAN without spin–orbit coupling, with a core electron lifted to the Fermi level on one atom in a supercell of 90 atoms, and the valence electrons relaxed (ΔSCF). Our own script subtracts the reference crystal's result", "program": "VASP 6.6.1", "known_error": "Our only tests on magnets were ten lines of Fe, Co, Ni, NiO, Co₃Sn₂S₂, CuBi₂O₄ and VN (to which r²SCAN gives moments), of which divalent Cu's lay 1.5 eV below the measured one, and the others from 0.7 below to 0.4 above, while in ionic oxides without moments most lines were about 1 eV too high."}, "notes": ["A positive shift is a higher binding energy than the reference's. The initial-state part is from the level's depth in the ground state, and the screening part is positive where the hole is screened less well than in the reference. Satellites, vibrations and surfaces are left out.", "The level's depth is from the crystal's own cell, and the screening part from two runs of the supercell with the same settings, with the hole and without. There the hole's atom is a species of its own, and the others may have softer PAW files.", "The reference was calculated at its measured structure.", "The remaining notes are on the crystal's structure and ground state.", "Without a U, r²SCAN can turn an insulating oxide or halide with moments into a metal.", "r²SCAN can give a metal moments that are too large, or that the real one lacks, and can choose the wrong order."], "caution": "Some of these results are doubtful; see the notes after them.", "structure": {"cell": {"a": 5.804, "c": 14.29}, "sites": [["Ba", "2b", 0, 0, 0.25], ["Ba", "4f", "1/3", "2/3", 0.0922], ["Zr", "2a", 0, 0, 0], ["Ru", "4f", "1/3", "2/3", 0.6637], ["O", "6h", 0.5105, 0.021, 0.25], ["O", "12k", 0.1704, 0.3408, 0.5833]], "relaxed_in": "r²SCAN", "starting_structure": "a measured one from the Crystallography Open Database"}, "values": {"binding_energy_shift_eV": null, "counted_from": "the Fermi level", "reference_counted_from": "the Fermi level"}, "ground_state": {"method": "r²SCAN", "program": "our DFT code", "energy_above_hull_meV_per_atom": 6, "magnetic_order": "ferromagnetic", "kind_of_order_is_decided_in_this_method": false}, "notes_on_the_results": {"notes": ["Without any hole, VASP's electrons ended with other moments or a much narrower gap, and so not in the crystal's own state. These numbers are that other state's, and aren't counted as this crystal's values.", "These are the figures that aren't counted. Ru: 280.76 eV, which is 0.76 higher than in ruthenium: +1.11 from the level's depth in the ground state, and −0.34 from the screening of the hole.", "The spins were started in the crystal's ferromagnetic order. The reference, ruthenium, is calculated with no moments allowed, so any shift includes what the moments themselves do. The calculated moment on Ru, if it is real, would split the line into a multiplet. That is left out, since the level is averaged over both spins, so a spectrum's tallest peak may lie elsewhere. With the hole, the moments of other atoms changed markedly, which they may have no time to do in photoemission, so the energy may be too low.", "The remaining notes are on the crystal's structure and ground state.", "The magnetic order is undecided, since the lowest states are too close to rank with confidence.", "The Ru ions lie on a symmetry axis and, by a rough count from the net moment, may have their d level partly filled. Uniform strains that split it led to no clearly lower state, but no run started from a Jahn–Teller distortion that alternates from ion to ion. So r²SCAN could have missed a gap that needs such a distortion, or an order of the orbitals or charges.", "The ground state leaves out spin–orbit coupling, which is strong on Ru, and can change or remove the moments, and with them the order and any gap."]}, "run_times": {"this_property": ["VASP, r²SCAN ground state with its core levels, 2 runs: 35 s (2 atoms, 9,216 k-points) and 26 min (30 atoms, 324 k-points, spin-polarised) on 16 vCPUs (AMD EPYC).", "VASP, r²SCAN ΔSCF core-level binding energy from a ground state and a core-hole run, 2 runs: 7.2 min (36 atoms, 4×4×4 k-mesh) and 53 min (90 atoms, 3×3×3 k-mesh, spin-polarised) on 16 vCPUs (AMD EPYC).", "Together these used 23 vCPU-hours.", "Its runs, timed or not, include those on its reference."]}}